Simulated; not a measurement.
{"formula": "K2CeAlSi4O12", "space_group": "C2/c", "property": "magnetic ground state among collinear orders", "method": {"name": "r²SCAN+U (U = 1 eV on Ce)", "program": "dft", "known_error": "On oxides and halides of Ce and uranium we have tested it on only two measured magnets, which are too few to give its error."}, "notes": ["The moments are spins alone, and a site's is that within a sphere whose radius is about 0.4 of its atom's shortest bond.", "The electrons with a U may settle in several states, and this is the lowest that a search found in this cell. The moment on Ce is the spin alone, without the orbital moment, which opposes the spin and is usually larger.", "In our tests on UO₂, CeO₂ and CeF₃, the gap in r²SCAN+U was about 1 to 3 eV too narrow (against the measured gaps in Chen and Kaltsoyannis, J. Phys. Chem. C 126, 11426, 2022; Lukens et al., Chemical Science, 2023; and Itoh et al., Journal of Luminescence, 2009)."], "caution": "Some of these results are doubtful; see the notes after them.", "values": {"magnetic_order": "ferromagnetic", "kind_of_order_is_decided_in_this_method": false, "net_moment_μB_per_formula_unit": 1.0, "magnetisation_T": 0.038, "site_moments_μB": {"Ce": 0.94}}, "structure": {"cell": {"a": 26.852, "b": 7.381, "c": 14.95, "beta": 123.52}, "sites": [["K", "8f", 0.039, 0.2352, 0.4674], ["K", "8f", 0.1929, 0.0056, 0.9736], ["Ce", "8f", 0.2305, 0.2094, 0.7509], ["Al", "8f", 0.0714, 0.1848, 0.7294], ["Si", "8f", 0.0606, 0.2637, 0.9219], ["Si", "8f", 0.1174, 0.149, 0.1597], ["Si", "8f", 0.1577, 0.4818, 0.2915], ["Si", "8f", 0.162, 0.4655, 0.5025], ["O", "8f", 0.0091, 0.2997, 0.6272], ["O", "8f", 0.0719, 0.1452, 0.8444], ["O", "8f", 0.0749, 0.0198, 0.1763], ["O", "8f", 0.0887, 0.1426, 0.0307], ["O", "8f", 0.0926, 0.4611, 0.948], ["O", "8f", 0.1096, 0.3565, 0.1897], ["O", "8f", 0.1362, 0.3079, 0.7676], ["O", "8f", 0.1654, 0.4, 0.3997], ["O", "8f", 0.168, 0.2862, 0.5685], ["O", "8f", 0.1864, 0.0904, 0.2264], ["O", "8f", 0.2094, 0.3752, 0.0665], ["O", "8f", 0.2216, 0.4847, 0.3056]], "relaxed_in": "r²SCAN+U (U = 1 eV on Ce)", "starting_structure": "a calculated one from the Materials Project"}, "ground_state": {"method": "r²SCAN+U", "program": "dft", "energy_above_hull_meV_per_atom": 0}, "notes_on_the_results": {"notes": ["The lowest orders that were compared lie within 1 meV per magnetic atom of each other, so in this method the crystal would order only below about 10 K, if at all, unless other pairs of spins couple more strongly.", "The magnetic order is undecided, since the lowest states are too close to rank with confidence. One of them has opposed spins and no net moment, and the values are for another.", "This is the lowest state found from 13 collinear starts. With the full k-points, and relaxed only where that promised a gain, the best other state, in which the share of Ce–Ce pairs that are opposed is none at 3.84 Å and all at 6.95 Å, lies within 0.1 meV per Ce of it."]}}